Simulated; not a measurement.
{"formula": "HfSn2F8", "space_group": "C2/m", "property": "point defect", "of": {"defect": "F vacancy", "site": ["F", "8j", 0.126, 0.1922, 0.2092]}, "method": {"name": "r²SCAN+rVV10 supercell at one k-point, searched from several starting structures in PBEsol, corrected for its size, and set against HSE06's band edges", "program": "VASP 6.6.1, with our DFT code for the band edges and the permittivity, and pydefect 0.10.1 for the correction", "known_error": "Seven anion vacancies' levels were 0.6 eV from measured ones on average; formation energies were 0.5 eV off for Schottky and Frenkel pairs, nearly all in halides, and a like calculation of neutral oxygen vacancies was 0.8 eV off."}, "notes": ["Charges from +1 to −3 were calculated, in a supercell of 66 atoms whose images lie 9.5 Å apart. There, at one mean-value k-point, away from Γ, VASP relaxed 17 defect structures with PBEsol, and then, with r²SCAN+rVV10, the best at each charge that the defect held. A relaxation stops, often at its first step in the second functional, once it is predicted to gain under 4 meV more in the first or 8 meV in the second, and that gain is counted. One that runs out of steps may have up to 50 meV left. The size correction (after Kumagai and Oba) uses a static permittivity of 6.0 to 18.9 by axis. Of three sites it is on the one that is lowest at a charge of +1, by 0.01 and 0.52 eV in PBEsol. Its other charges were started only there, and on another site its levels may differ.", "The remaining notes are on the crystal's structure and ground state.", "The gap of a halide in r²SCAN+rVV10 is typically 25 to 35% too narrow, by our tests."], "caution": "Some of these results are doubtful; see the notes after them.", "values": {"stable_charges": null, "transition_levels": null, "formation_energy_with_fermi_level_at_valence_band_top_eV": null, "formation_energy_with_fermi_level_in_mid_gap_eV": null}, "structure": {"cell": {"a": 9.391, "b": 7.44, "c": 5.437, "beta": 105.53}, "sites": [["Hf", "2a", 0, 0, 0], ["Sn", "4i", 0.3624, 0, 0.6987], ["F", "4i", 0.1253, 0, 0.7538], ["F", "4i", 0.3922, 0, 0.0929], ["F", "8j", 0.126, 0.1922, 0.2092]], "relaxed_in": "r²SCAN+rVV10", "starting_structure": "a calculated one from the Alexandria database"}, "ground_state": {"method": "r²SCAN+rVV10", "program": "our DFT code", "energy_above_hull_meV_per_atom": 45, "magnetic_order": "none"}, "notes_on_the_results": {"notes": ["The band edges are HSE06's, by our DFT code, 5.1 eV apart. Aligned by the mean electrostatic potential, HSE06's valence-band top lies 0.39 eV below r²SCAN+rVV10's, and its conduction-band bottom 0.34 eV above r²SCAN+rVV10's, whose gap is 4.33 eV with the supercell's settings. These values leave out spin–orbit coupling, which narrows the ground state's gap by 0.04 eV. Unless it is said below, a deep level stays put while those edges move, so its depth changes by that edge's shift.", "The defect's levels aren't settled, since at a charge of −2 and −3 the whole cell rearranged. Started from the same rearrangement, the perfect supercell gains nothing that matters in PBEsol, so the rearrangement is the defect's own, and reaches too far for this cell.", "The study goes on without counting those runs of the defect, so none of the numbers below is settled. That leaves no calculated state at a charge of −2 and −3, though one there may be stable. It may lie far lower, so any formation energy below may be far too high, and any charge beyond those that were calculated is a guess. As the Fermi level rises through the gap, the defect's charge goes from +1 to 0, then −1. (+1/0) lies 3.67 eV above the valence-band top and 1.38 eV below the conduction-band bottom. (0/−1) lies 4.27 eV above the valence-band top and 0.79 eV below the conduction-band bottom. A missing state could only deepen the donor level.", "At a charge of +1, one F atom nearby moves 2.6 Å, into the empty site (so that the vacancy is then on that atom's site), and then has 1 Hf at 1.98 Å, while one other F atom moves 2.2 Å towards the site. At a charge of 0, with one unpaired electron and 78% of the atoms' spin on two Sn, one F atom nearby moves 2.6 Å, into the empty site (so that the vacancy is then on that atom's site), and then has 1 Hf at 1.98 Å and 1 Sn at 2.39 Å, while one other F atom moves 2.2 Å towards the site. At a charge of −1, one F atom nearby moves 2.8 Å, into the empty site (so that the vacancy is then on that atom's site), and then has 1 Hf at 2.00 Å and 1 Sn at 2.36 Å, while one other F atom moves 2.6 Å towards the site.", "Formation energy, not settled: 0.63 eV with the Fermi level in mid-gap (−1.90 eV at the valence-band top and 0.99 eV at the conduction-band bottom), under the conditions of growth that favour the defect most, with a chemical potential, counted from the element at 0 K, of −3.67 eV for F, in equilibrium with elemental Sn and solid SnF₂ from our own calculations. Under the conditions that favour it least, it costs 0.29 eV more. Where the energy is below zero, the defect would form until it had moved the Fermi level. These energies put the crystal 45 meV per atom above its competing phases of other formulas, so it is taken as level with them, which narrows the chemical potentials' range or fixes them.", "At a charge of 0 the defect can capture a hole from the valence-band top, which frees 3.67 eV. Its luminescence isn't settled, since its levels aren't, so these numbers are only for information. The atoms then move, by 6.0 amu^½ Å in mass-weighted distance, and give 1.33 eV to phonons, so the emission peaks at 2.34 eV. Of that relaxation, 0.43 eV is the correction for the cell's size, mostly for the ions' polarisation beyond it. The motion and its forces are only those within the cell. By the forces that set off that motion, the phonons' mean energy is 41 meV, and so the Huang–Rhys factor is 33. That makes the band 0.55 eV wide at half its height in the cold, and 0.68 eV at 300 K. The two states' parabolas cross 1.0 eV up, which is the classical barrier to capture without light. Any error in HSE06's gap passes into these energies.", "At a charge of −2 and −3 at least one starting structure didn't settle, or rearranged the whole cell, and is left out.", "These further numbers aren't settled. States at a charge of −2 and −3 aren't counted, since the whole cell rearranged. If they are counted, then by r²SCAN+rVV10's own states, at +1, 0, −1, −2 and −3, (+1/−3) lies 1.68 eV below the conduction-band bottom, and the uncounted state at a charge of −2 misses being stable by 0.90 eV.", "At a charge of +1, 0 and −1 the vacancy has moved from the site that is named to a neighbouring one, which may be of another kind. Only the nearest neighbours are listed, so longer bonds may be left out."]}, "run_times": {"this_property": ["Our DFT code, r²SCAN single point, 2 runs (11 atoms): 5 s (48 k-points) and 26 s (243 k-points) on 4 vCPUs (AMD EPYC).", "Our DFT code, r²SCAN single point with band energies, 4 runs (11 atoms): from 7 s (48 k-points, bands at 30 k-points) to 12 s (48 k-points, bands at 42 k-points) on 4 vCPUs, summing to 41 s.", "Our DFT code, HSE06 single point with band energies (11 atoms, 32 k-points, bands at 1 k-point): 21 s on 16 vCPUs (AMD EPYC).", "Our DFT code, r²SCAN DFPT Γ-point phonons, permittivity and Born charges with their ground state (11 atoms, 48 k-points, further k-points of its own for the field's response): 71 s on 4 vCPUs (Intel Xeon 6975P-C).", "pydefect, finite-size charge corrections, 22 runs: 1 to 4 s each on 4 vCPUs (AMD EPYC), summing to 63 s.", "Its runs, timed or not, include those on the perfect crystal, and any on an element, but not those behind its hull of competing phases."]}}